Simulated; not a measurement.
{"formula": "SmN", "space_group": "Fm-3m", "property": "Seebeck coefficient against doping and temperature", "of": {"carriers": "holes"}, "method": {"name": "Boltzmann equation at a constant relaxation time, on HSE06's bands without spin–orbit coupling, as our own script fitted them to its levels and r²SCAN's", "program": "Our DFT code and BoltzTraP2 26.3.1", "known_error": "In our tests on 16 doped crystals with gaps under 1 eV in r²SCAN, it missed 66 measured coefficients by 20 μV/K in the median, and nine in ten by under 70. Those tests were with spin–orbit coupling."}, "notes": ["BoltzTraP2 interpolated the bands from 197 k-points that symmetry leaves distinct, and misses further points near the edges by about 2 meV.", "Each mass is that of one parabolic band with as many holes and the same conductivity or Seebeck coefficient. Those are of the holes alone, and count the undoped crystal's own among them.", "While one sign of carrier conducts, the coefficient depends on how the relaxation time changes with energy, and not on its length. The second set of values has scattering in proportion to the density of states, which in doped crystals missed measurements by more, nearly always falling short, and sometimes had the wrong sign.", "Doping only moves the Fermi level in the static crystal's bands, which is crude at 10²¹ per cm³. Phonon drag and polarons are left out, and whether the crystal can be so doped or so heated isn't calculated.", "The remaining notes are on the crystal's structure and ground state.", "Sm is calculated as trivalent, with its 4f electrons held in the core, so their moment and levels are left out. Its PAW file is pslibrary's, regenerated with an added f projector that was set by agreement with VASP.", "Sm's empty 4f level may really lie below the conduction band, and narrow the gap."], "caution": "Some of these results are doubtful; see the notes after them.", "structure": {"cell": {"a": 5.054}, "sites": [["Sm", "4a", 0, 0, 0], ["N", "4b", 0.5, 0.5, 0.5]], "relaxed_in": "r²SCAN", "starting_structure": "a measured one from the Crystallography Open Database"}, "values": {"net_doping_per_cm3": [1e+18, 1e+19, 1e+20, 1e+21], "seebeck_coefficient_microvolt_per_K": {"300 K": [509, 313, 137, 64], "600 K": [587, 421, 235, 120], "900 K": [3, 446, 315, 168]}, "seebeck_coefficient_with_scattering_by_density_of_states_microvolt_per_K": {"300 K": [455, 261, 94, 5], "600 K": [459, 347, 161, 30], "900 K": [-294, 236, 212, 63]}, "conductivity_over_relaxation_time_1e18_per_ohm_m_s": {"300 K": [0.068, 0.68, 6.5, 59], "600 K": [0.066, 0.64, 6.3, 58], "900 K": [0.29, 0.65, 6.0, 57]}, "undoped_seebeck_coefficient_microvolt_per_K": {"600 K": -223, "900 K": -141}, "undoped_seebeck_coefficient_with_scattering_by_density_of_states_microvolt_per_K": {"600 K": -472, "900 K": -346}, "undoped_conductivity_over_relaxation_time_1e18_per_ohm_m_s": {"600 K": 0.02, "900 K": 0.31}, "undoped_carriers_of_each_sign_per_cm3": {"600 K": 9.7e+16, "900 K": 1.6e+18}, "fermi_level_below_the_valence_band_top_eV": {"300 K": [-0.09, -0.03, 0.06, 0.26], "600 K": [-0.23, -0.11, 0.02, 0.24], "900 K": [-0.35, -0.23, -0.04, 0.2]}, "conductivity_mass_in_electron_masses": {"300 K": [0.41, 0.42, 0.43, 0.48], "600 K": [0.44, 0.44, 0.45, 0.48], "900 K": [0.46, 0.47, 0.47, 0.5]}, "seebeck_mass_in_electron_masses": {"300 K": [1.1, 1.1, 1.2, 2.2], "600 K": [1.3, 1.3, 1.4, 2.3], "900 K": [1.7, 1.7, 1.8, 2.4]}, "highest_power_factor_over_relaxation_time_1e10_W_per_m_K2_s": {"300 K": 24, "600 K": 84, "900 K": 160}, "doping_at_that_power_factor_per_cm3": {"300 K": 1e+21, "600 K": 1e+21, "900 K": 1e+21}, "seebeck_coefficient_at_that_power_factor_microvolt_per_K": {"300 K": 64, "600 K": 120, "900 K": 168}, "with_a_coefficient_of_at_least_100_microvolt_per_K": {"highest_power_factor_over_relaxation_time_1e10_W_per_m_K2_s": {"300 K": 12}, "doping_at_that_power_factor_per_cm3": {"300 K": 1e+20}, "seebeck_coefficient_at_that_power_factor_microvolt_per_K": {"300 K": 119}}, "gap_of_these_bands_eV": 0.65}, "ground_state": {"method": "r²SCAN", "program": "our DFT code", "energy_above_hull_meV_per_atom": 0, "magnetic_order_without_4f_moments": "none"}, "notes_on_the_results": {"notes": ["The bands are r²SCAN's, corrected by a fit to HSE06's own levels at 64 k-points. Near the edges the fit misses a point that is left out of it by about 1 meV, on average.", "The bands have a gap of 0.65 eV, against a gap of 0.18 eV in r²SCAN. The 4f electrons of Sm are held in the core. That leaves out their moments, which would scatter the carriers, and their levels, which may lie in the gap and trap them.", "Within 0.3 eV of their top, the valence bands have maxima at Γ (one valley, shared by 3 bands) and at X (3 valleys, shared by 2 bands, 0.23 eV lower). Valleys with a barrier of under 15 meV between them count as one.", "These bands leave out spin–orbit coupling, which our DFT code can't give with the PAW files that we made to hold 4f in the core. It would change the coefficient wherever it splits or moves a band's edge, and may well split the holes', which several bands share. In VASP's r²SCAN, the bands have a gap of 0.15 eV with it, and a gap of 0.20 eV without.", "The undoped crystal's own electrons and holes change the coefficient by 10 μV/K or more up to 10¹⁸ per cm³ at 600 K and up to 10¹⁹ at 900 K, and the second set's often at heavier doping and lower temperature too. Those values hang on the gap, and on giving electrons and holes the same relaxation time.", "The undoped values hang on the gap, and the coefficient above all on the assumption that electrons and holes have the same relaxation time. At 600 K they hold only for a perfect crystal, since a real one's defects can outnumber so few carriers. At 300 K the gap is too wide for the sums to give them.", "The highest power factor is sought among the dopings of 10¹⁷ to 10²¹ per cm³ that give the coefficient the carriers' own sign, and leave the Fermi level within 0.5 eV of the gap. At 300, 600 and 900 K it is still rising at one of those limits. At 300 K its coefficient is under 100 μV/K in size, so the carriers' own conduction of heat would leave a poor thermoelectric.", "The remaining notes are on the crystal's structure and ground state.", "In r²SCAN, a gap as narrow as this crystal's is often half the real one, or less."]}, "run_times": {"this_property": ["Our DFT code, r²SCAN single point with band energies, 8 runs (2 atoms, 8×8×8 k-mesh): from 3 s (bands at 8 k-points) to 5 s (bands at 16 k-points) on 4 vCPUs (AMD EPYC), summing to 34 s.", "Gaussian-process model of a hybrid's correction to the bands, 3 runs: 1 to 2 s each on 4 vCPUs (AMD EPYC), summing to 4 s.", "Our DFT code, HSE06 single point with band energies, 2 runs (2 atoms, 6×6×6 k-mesh, light settings): 41 s (bands at 20 k-points) and 57 s (bands at 28 k-points) on 16 vCPUs (AMD EPYC).", "BoltzTraP2, band interpolation and Boltzmann transport (2 atoms, 4 bands, 197 irreducible k-points): 33 s on 4 vCPUs (AMD EPYC).", "BoltzTraP2, band interpolation and search for valleys (2 atoms, 4 bands, 197 irreducible k-points): 40 s on 4 vCPUs (AMD EPYC).", "Together these used 34 vCPU-minutes."]}}